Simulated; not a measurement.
{"material": "amorphous Al₀.₇Nb₀.₃O₁.₈ on 4H-SiC", "family": "amorphous insulators on GaN and silicon carbide", "design": {"channel": "4H-SiC", "host": "Al", "guest": "Nb", "share": 0.3, "nitrogen": 0}, "what": "one periodic stack of amorphous Al₀.₇Nb₀.₃O₁.₈ and 4H-SiC(0001), with two interfaces", "formula": "Al28Nb12C120H24O84Si120", "method": "Quenched from the melt with the learned potential PET-MAD, and partly relaxed in r²SCAN with the channel's inner planes held. The barriers use this stack's line-up, HSE06 edges for the channel, and dielectric-dependent PBE0 edges for the vibrating glass. The channel is two mirrored halves, whose backs are capped with hydrogen and face each other across a gap.", "check_against_measurements": {"summary": "Barriers for holes were compared with 18 photoemission values from three groups, mostly of simple oxides on GaN. A change of insulator within one group's values was 0.63 eV off, against 1.03 eV for predicting no change, but among the metal oxides alone it was hardly better than predicting no change. Barriers for electrons failed the same check (1.6 eV off, no better than no change), and oxynitrides, the interface's own dipole and the other properties are unchecked.", "properties": {"barrier for holes": {"bar": "missed, with an error in a change of 0.63 eV, where 0.5 was allowed and predicting no change gives 1.03", "least_change_taken_as_resolved": "0.65 eV"}}, "failed": {"barrier for electrons": "an error in a change of 1.63 eV, against a bar of 0.50 and 1.60 for predicting no change"}}, "known_limit": "Against 12 measured cases on GaN and SiC, ten of this method's conduction edges were within about 0.8 eV, as often high as low. MgO's was about 3 eV too low, and that of an oxide of Al and Ti 1.5 eV too high. So a change in the barrier for electrons between insulators was no better than predicting none.", "caveats": ["By our own rule, a cell is partly crystallised if its cations' strongest Bragg peak is over half a perfect crystal's. Glassy ones have 0.15 to 0.4 of it, and some lie between.", "The hybrid's gaps of these glasses can miss those of real films by about 2 eV either way. Silica's is 9.9 eV against a measured 8.9 (Afanas'ev and Stesmans, 2000), and MgO's barriers on GaN are 2.3 eV for holes and 0.1 for electrons, against a measured 1.2 and 2.8 (Supardan and colleagues, 2019)."], "against_photoemission": "This very pair wasn't compared. In the check's Al₂O₃ on 4H-SiC, the insulator's conduction edge over the channel's valence edge is 0.82 eV below one group's measured value, and the barrier for holes is 0.71 eV above one group's measured value. This design may miss by another amount.", "quench_ps": 13.8, "partly_crystallised": false, "strongest_bragg_peak_of_the_cations": 0.277, "barriers_ev": {"electrons": -0.099, "holes": 2.953}, "r2scan_gap_at_one_k_point_ev": 1.479, "largest_force_left_ev_angstrom": 0.184, "structure_from_learned_potential": {"lattice_angstrom": [[9.228, 5.328, 0.0], [-9.228, 5.328, 0.0], [0.0, 0.0, 44.671]], "sites_fractional": [["Si", 0.9971, 0.5064, 0.6137], ["Si", 0.1713, 0.8438, 0.614], ["Si", 0.0013, 0.0051, 0.6145], ["Si", 0.1645, 0.3392, 0.6132], ["Si", 0.3303, 0.6663, 0.6154], ["Si", 0.3311, 0.175, 0.6127], ["Si", 0.501, 0.5078, 0.6124], ["Si", 0.6635, 0.8349, 0.6152], ["Si", 0.499, 0.0086, 0.6144], ["Si", 0.6601, 0.3384, 0.6127], ["Si", 0.8302, 0.6746, 0.6141], ["Si", 0.8263, 0.1743, 0.6162], ["C", 0.1661, 0.6729, 0.6006], ["C", 0.3341, 0.0082, 0.5994], ["C", 0.1638, 0.171, 0.5992], ["C", 0.3323, 0.5037, 0.599], ["C", 0.4969, 0.8384, 0.6013], ["C", 0.4962, 0.3388, 0.5984], ["C", 0.6663, 0.6722, 0.5985], ["C", 0.8326, 0.0063, 0.602], ["C", 0.6631, 0.1718, 0.5992], ["C", 0.8301, 0.5057, 0.6002], ["C", 0.0009, 0.8379, 0.6002], ["C", 0.9962, 0.3383, 0.6004], ["Si", 0.1668, 0.6678, 0.5578], ["Si", 0.3337, 0.0014, 0.5571], ["Si", 0.166, 0.1672, 0.5571], ["Si", 0.3333, 0.5008, 0.5572], ["Si", 0.4994, 0.8342, 0.5582], ["Si", 0.4992, 0.334, 0.5567], ["Si", 0.6667, 0.6677, 0.557], ["Si", 0.8332, 0.0014, 0.5584], ["Si", 0.6661, 0.167, 0.5573], ["Si", 0.8327, 0.5011, 0.5575], ["Si", 0.0001, 0.834, 0.5575], ["Si", 0.9989, 0.3338, 0.5577], ["C", 0.1667, 0.5, 0.5431], ["C", 0.3333, 0.8333, 0.5431], ["C", 0.1667, 1.0, 0.5431], ["C", 0.3333, 0.3333, 0.5431], ["C", 0.5, 0.6667, 0.5431], ["C", 0.5, 0.1667, 0.5431], ["C", 0.6667, 0.5, 0.5431], ["C", 0.8333, 0.8333, 0.5431], ["C", 0.6667, 1.0, 0.5431], ["C", 0.8333, 0.3333, 0.5431], ["C", 0.0, 0.6667, 0.5431], ["C", 0.0, 0.1667, 0.5431], ["Si", 0.1667, 0.5, 0.5007], ["Si", 0.3333, 0.8333, 0.5007], ["Si", 0.1667, 1.0, 0.5007], ["Si", 0.3333, 0.3333, 0.5007], ["Si", 0.5, 0.6667, 0.5007], ["Si", 0.5, 0.1667, 0.5007], ["Si", 0.6667, 0.5, 0.5007], ["Si", 0.8333, 0.8333, 0.5007], ["Si", 0.6667, 1.0, 0.5007], ["Si", 0.8333, 0.3333, 0.5007], ["Si", 0.0, 0.6667, 0.5007], ["Si", 0.0, 0.1667, 0.5007], ["C", 0.1667, 0.6667, 0.4866], ["C", 0.3333, 0.0, 0.4866], ["C", 0.1667, 0.1667, 0.4866], ["C", 0.3333, 0.5, 0.4866], ["C", 0.5, 0.8333, 0.4866], ["C", 0.5, 0.3333, 0.4866], ["C", 0.6667, 0.6667, 0.4866], ["C", 0.8333, 0.0, 0.4866], ["C", 0.6667, 0.1667, 0.4866], ["C", 0.8333, 0.5, 0.4866], ["C", 0.0, 0.8333, 0.4866], ["C", 0.0, 0.3333, 0.4866], ["Si", 0.1667, 0.6667, 0.4444], ["Si", 0.3333, 0.0, 0.4444], ["Si", 0.1667, 0.1667, 0.4444], ["Si", 0.3333, 0.5, 0.4444], ["Si", 0.5, 0.8333, 0.4444], ["Si", 0.5, 0.3333, 0.4444], ["Si", 0.6667, 0.6667, 0.4444], ["Si", 0.8333, 0.0, 0.4444], ["Si", 0.6667, 0.1667, 0.4444], ["Si", 0.8333, 0.5, 0.4444], ["Si", 0.0, 0.8333, 0.4444], ["Si", 0.0, 0.3333, 0.4444], ["C", 1.0, 0.5, 0.4304], ["C", 0.1667, 0.8333, 0.4304], ["C", 0.0, 0.0, 0.4304], ["C", 0.1667, 0.3333, 0.4304], ["C", 0.3333, 0.6667, 0.4304], ["C", 0.3333, 0.1667, 0.4304], ["C", 0.5, 0.5, 0.4304], ["C", 0.6667, 0.8333, 0.4304], ["C", 0.5, 1.0, 0.4304], ["C", 0.6667, 0.3333, 0.4304], ["C", 0.8333, 0.6667, 0.4304], ["C", 0.8333, 0.1667, 0.4304], ["Si", 1.0, 0.5, 0.388], ["Si", 0.1667, 0.8333, 0.388], ["Si", 0.0, 0.0, 0.388], ["Si", 0.1667, 0.3333, 0.388], ["Si", 0.3333, 0.6667, 0.388], ["Si", 0.3333, 0.1667, 0.388], ["Si", 0.5, 0.5, 0.388], ["Si", 0.6667, 0.8333, 0.388], ["Si", 0.5, 1.0, 0.388], ["Si", 0.6667, 0.3333, 0.388], ["Si", 0.8333, 0.6667, 0.388], ["Si", 0.8333, 0.1667, 0.388], ["C", 0.1667, 0.6667, 0.3739], ["C", 0.3333, 0.0, 0.3739], ["C", 0.1667, 0.1667, 0.3739], ["C", 0.3333, 0.5, 0.3739], ["C", 0.5, 0.8333, 0.3739], ["C", 0.5, 0.3333, 0.3739], ["C", 0.6667, 0.6667, 0.3739], ["C", 0.8333, 0.0, 0.3739], ["C", 0.6667, 0.1667, 0.3739], ["C", 0.8333, 0.5, 0.3739], ["C", 0.0, 0.8333, 0.3739], ["C", 0.0, 0.3333, 0.3739], ["H", 0.1667, 0.6667, 0.3499], ["H", 0.3333, 0.0, 0.3499], ["H", 0.1667, 0.1667, 0.3499], ["H", 0.3333, 0.5, 0.3499], ["H", 0.5, 0.8333, 0.3499], ["H", 0.5, 0.3333, 0.3499], ["H", 0.6667, 0.6667, 0.3499], ["H", 0.8333, 0.0, 0.3499], ["H", 0.6667, 0.1667, 0.3499], ["H", 0.8333, 0.5, 0.3499], ["H", 0.0, 0.8333, 0.3499], ["H", 0.0, 0.3333, 0.3499], ["Si", 0.0023, 0.5009, 0.0014], ["Si", 0.1679, 0.8311, 0.9997], ["Si", 0.0057, 0.0038, 0.9987], ["Si", 0.1685, 0.3358, 0.9998], ["Si", 0.3351, 0.6654, 0.9984], ["Si", 0.3326, 0.1643, 0.9991], ["Si", 0.501, 0.4972, 0.9992], ["Si", 0.6714, 0.8344, 0.9993], ["Si", 0.4984, 0.9958, 0.9995], ["Si", 0.6691, 0.3321, 0.9998], ["Si", 0.8359, 0.6654, 0.0012], ["Si", 0.8322, 0.1637, 0.9994], ["C", 0.1706, 0.6663, 0.0143], ["C", 0.3333, 0.9985, 0.014], ["C", 0.169, 0.1697, 0.014], ["C", 0.3361, 0.5011, 0.0133], ["C", 0.5016, 0.8304, 0.0134], ["C", 0.5012, 0.3318, 0.0134], ["C", 0.6675, 0.6652, 0.0133], ["C", 0.837, 0.0001, 0.0138], ["C", 0.6657, 0.1639, 0.0136], ["C", 0.8345, 0.4986, 0.015], ["C", 0.0025, 0.8345, 0.0135], ["C", 0.9998, 0.3318, 0.0135], ["Si", 0.168, 0.667, 0.0563], ["Si", 0.3333, 0.9998, 0.056], ["Si", 0.1669, 0.1673, 0.0561], ["Si", 0.334, 0.5006, 0.056], ["Si", 0.5, 0.8326, 0.0558], ["Si", 0.5, 0.3329, 0.0559], ["Si", 0.6665, 0.6665, 0.056], ["Si", 0.8341, 0.0, 0.056], ["Si", 0.6662, 0.166, 0.056], ["Si", 0.8334, 0.4996, 0.0567], ["Si", 0.0008, 0.834, 0.056], ["Si", 0.9998, 0.3326, 0.0561], ["C", 0.1667, 0.5, 0.0703], ["C", 0.3333, 0.8333, 0.0703], ["C", 0.1667, 1.0, 0.0703], ["C", 0.3333, 0.3333, 0.0703], ["C", 0.5, 0.6667, 0.0703], ["C", 0.5, 0.1667, 0.0703], ["C", 0.6667, 0.5, 0.0703], ["C", 0.8333, 0.8333, 0.0703], ["C", 0.6667, 1.0, 0.0703], ["C", 0.8333, 0.3333, 0.0703], ["C", 0.0, 0.6667, 0.0703], ["C", 0.0, 0.1667, 0.0703], ["Si", 0.1667, 0.5, 0.1127], ["Si", 0.3333, 0.8333, 0.1127], ["Si", 0.1667, 1.0, 0.1127], ["Si", 0.3333, 0.3333, 0.1127], ["Si", 0.5, 0.6667, 0.1127], ["Si", 0.5, 0.1667, 0.1127], ["Si", 0.6667, 0.5, 0.1127], ["Si", 0.8333, 0.8333, 0.1127], ["Si", 0.6667, 1.0, 0.1127], ["Si", 0.8333, 0.3333, 0.1127], ["Si", 0.0, 0.6667, 0.1127], ["Si", 0.0, 0.1667, 0.1127], ["C", 0.1667, 0.6667, 0.1268], ["C", 0.3333, 0.0, 0.1268], ["C", 0.1667, 0.1667, 0.1268], ["C", 0.3333, 0.5, 0.1268], ["C", 0.5, 0.8333, 0.1268], ["C", 0.5, 0.3333, 0.1268], ["C", 0.6667, 0.6667, 0.1268], ["C", 0.8333, 0.0, 0.1268], ["C", 0.6667, 0.1667, 0.1268], ["C", 0.8333, 0.5, 0.1268], ["C", 0.0, 0.8333, 0.1268], ["C", 0.0, 0.3333, 0.1268], ["Si", 0.1667, 0.6667, 0.1691], ["Si", 0.3333, 0.0, 0.1691], ["Si", 0.1667, 0.1667, 0.1691], ["Si", 0.3333, 0.5, 0.1691], ["Si", 0.5, 0.8333, 0.1691], ["Si", 0.5, 0.3333, 0.1691], ["Si", 0.6667, 0.6667, 0.1691], ["Si", 0.8333, 0.0, 0.1691], ["Si", 0.6667, 0.1667, 0.1691], ["Si", 0.8333, 0.5, 0.1691], ["Si", 0.0, 0.8333, 0.1691], ["Si", 0.0, 0.3333, 0.1691], ["C", 1.0, 0.5, 0.1831], ["C", 0.1667, 0.8333, 0.1831], ["C", 0.0, 0.0, 0.1831], ["C", 0.1667, 0.3333, 0.1831], ["C", 0.3333, 0.6667, 0.1831], ["C", 0.3333, 0.1667, 0.1831], ["C", 0.5, 0.5, 0.1831], ["C", 0.6667, 0.8333, 0.1831], ["C", 0.5, 1.0, 0.1831], ["C", 0.6667, 0.3333, 0.1831], ["C", 0.8333, 0.6667, 0.1831], ["C", 0.8333, 0.1667, 0.1831], ["Si", 1.0, 0.5, 0.2255], ["Si", 0.1667, 0.8333, 0.2255], ["Si", 0.0, 0.0, 0.2255], ["Si", 0.1667, 0.3333, 0.2255], ["Si", 0.3333, 0.6667, 0.2255], ["Si", 0.3333, 0.1667, 0.2255], ["Si", 0.5, 0.5, 0.2255], ["Si", 0.6667, 0.8333, 0.2255], ["Si", 0.5, 1.0, 0.2255], ["Si", 0.6667, 0.3333, 0.2255], ["Si", 0.8333, 0.6667, 0.2255], ["Si", 0.8333, 0.1667, 0.2255], ["C", 0.1667, 0.6667, 0.2396], ["C", 0.3333, 0.0, 0.2396], ["C", 0.1667, 0.1667, 0.2396], ["C", 0.3333, 0.5, 0.2396], ["C", 0.5, 0.8333, 0.2396], ["C", 0.5, 0.3333, 0.2396], ["C", 0.6667, 0.6667, 0.2396], ["C", 0.8333, 0.0, 0.2396], ["C", 0.6667, 0.1667, 0.2396], ["C", 0.8333, 0.5, 0.2396], ["C", 0.0, 0.8333, 0.2396], ["C", 0.0, 0.3333, 0.2396], ["H", 0.1667, 0.6667, 0.2635], ["H", 0.3333, 0.0, 0.2635], ["H", 0.1667, 0.1667, 0.2635], ["H", 0.3333, 0.5, 0.2635], ["H", 0.5, 0.8333, 0.2635], ["H", 0.5, 0.3333, 0.2635], ["H", 0.6667, 0.6667, 0.2635], ["H", 0.8333, 0.0, 0.2635], ["H", 0.6667, 0.1667, 0.2635], ["H", 0.8333, 0.5, 0.2635], ["H", 0.0, 0.8333, 0.2635], ["H", 0.0, 0.3333, 0.2635], ["O", 0.2152, 0.3535, 0.8365], ["O", 0.9897, 0.5148, 0.6506], ["Al", 0.1353, 0.9479, 0.8017], ["O", 0.0502, 0.7201, 0.9073], ["O", 0.4896, 0.0872, 0.7612], ["Nb", 0.1568, 0.8658, 0.8767], ["Al", 0.9268, 0.3509, 0.7659], ["O", 0.8959, 0.0312, 0.9126], ["O", 0.4158, 0.5548, 0.7718], ["O", 0.2728, 0.2851, 0.9168], ["Al", 0.6757, 0.2755, 0.9271], ["O", 0.7418, 0.8988, 0.8079], ["O", 0.2653, 0.6273, 0.8122], ["O", 0.9218, 0.2365, 0.7977], ["Al", 0.5285, 0.8207, 0.7148], ["Nb", 0.7936, 0.7519, 0.8283], ["Al", 0.0697, 0.2131, 0.7766], ["Al", 0.6524, 0.6817, 0.6765], ["O", 0.821, 0.152, 0.9631], ["O", 0.3282, 0.1856, 0.6504], ["O", 0.1652, 0.335, 0.6496], ["O", 0.2106, 0.037, 0.9046], ["O", 0.98, 0.0594, 0.7502], ["O", 0.3193, 0.1552, 0.9632], ["O", 0.1524, 0.5251, 0.7005], ["O", 0.5834, 0.8579, 0.9038], ["Al", 0.3289, 0.8333, 0.9452], ["O", 0.1542, 0.6888, 0.766], ["Nb", 0.7431, 0.9976, 0.9323], ["O", 0.6716, 0.6498, 0.7956], ["O", 0.242, 0.2567, 0.7528], ["O", 0.0005, 0.162, 0.6947], ["Nb", 0.9904, 0.5392, 0.6918], ["O", 0.8833, 0.535, 0.7409], ["Al", 0.2538, 0.5887, 0.7704], ["O", 0.0266, 0.0066, 0.6515], ["O", 0.9379, 0.7352, 0.8583], ["O", 0.6797, 0.3403, 0.9636], ["O", 0.6554, 0.8125, 0.6505], ["O", 0.1171, 0.113, 0.8032], ["O", 0.6716, 0.8502, 0.7441], ["Al", 0.4124, 0.3861, 0.7662], ["O", 0.6474, 0.0005, 0.7024], ["Nb", 0.9306, 0.5906, 0.936], ["Al", 0.3662, 0.8294, 0.8253], ["Al", 0.266, 0.2167, 0.8293], ["O", 0.3305, 0.6666, 0.9599], ["O", 0.427, 0.6421, 0.8577], ["O", 0.0242, 0.0184, 0.9626], ["O", 0.6349, 0.5146, 0.6977], ["O", 0.1741, 0.9987, 0.8438], ["Nb", 0.3351, 0.0169, 0.6802], ["O", 0.6363, 0.3332, 0.649], ["O", 0.788, 0.3651, 0.698], ["Nb", 0.3362, 0.9009, 0.7594], ["Nb", 0.8555, 0.3228, 0.8299], ["O", 0.9645, 0.7732, 0.7984], ["O", 0.7994, 0.1872, 0.6516], ["O", 0.847, 0.4185, 0.9148], ["O", 0.8205, 0.8486, 0.6977], ["Al", 0.1649, 0.1968, 0.6736], ["O", 0.2325, 0.7729, 0.8549], ["O", 0.4827, 0.9735, 0.9634], ["O", 0.1814, 0.0564, 0.6993], ["O", 0.7409, 0.8522, 0.8605], ["Al", 0.9711, 0.6338, 0.7748], ["Nb", 0.2316, 0.5215, 0.8499], ["Al", 0.5922, 0.4988, 0.9295], ["Al", 0.3771, 0.2073, 0.8946], ["O", 0.315, 0.6391, 0.6508], ["O", 0.494, 0.4935, 0.9622], ["O", 0.4965, 0.0345, 0.652], ["O", 0.4987, 0.2024, 0.6936], ["O", 0.5751, 0.3772, 0.7546], ["O", 0.4862, 0.6628, 0.6961], ["O", 0.4704, 0.115, 0.8759], ["Al", 0.1502, 0.0798, 0.7376], ["O", 0.8944, 0.4595, 0.7931], ["O", 0.407, 0.2808, 0.7993], ["O", 0.5225, 0.9278, 0.8499], ["O", 0.6653, 0.601, 0.8545], ["O", 0.8407, 0.6563, 0.9647], ["O", 0.1148, 0.4072, 0.7648], ["Al", 0.7058, 0.4422, 0.7235], ["O", 0.007, 0.5152, 0.9649], ["O", 0.8436, 0.2091, 0.7399], ["O", 0.5432, 0.3235, 0.9146], ["O", 0.2921, 0.9194, 0.8031], ["Al", 0.701, 0.9725, 0.8406], ["O", 0.5151, 0.512, 0.6492], ["Al", 0.4913, 0.3642, 0.6746], ["O", 0.1791, 0.3597, 0.9631], ["Al", 0.5796, 0.7139, 0.8815], ["O", 0.3302, 0.9129, 0.7135], ["O", 0.1815, 0.9604, 0.7597], ["O", 0.7616, 0.6014, 0.9117], ["Al", 0.3078, 0.5189, 0.6796], ["O", 0.4877, 0.859, 0.7939], ["O", 0.742, 0.398, 0.8579], ["Al", 0.1728, 0.1089, 0.9386], ["Nb", 0.2998, 0.4708, 0.9296], ["O", 0.6528, 0.112, 0.9138], ["O", 0.4954, 0.57, 0.9097], ["O", 0.3257, 0.3594, 0.6908], ["Al", 0.6677, 0.2092, 0.6724], ["O", 0.1984, 0.8773, 0.6509], ["O", 0.2118, 0.5031, 0.8983], ["O", 0.6868, 0.8462, 0.9628], ["O", 0.4045, 0.2849, 0.8575], ["Al", 0.5578, 0.2594, 0.8499], ["Al", 0.5369, 0.2403, 0.7831], ["Al", 0.5078, 0.9754, 0.8895], ["O", 0.1723, 0.8175, 0.9631], ["Al", 0.9538, 0.8399, 0.6755], ["O", 0.3342, 0.8727, 0.9072], ["Al", 0.7941, 0.5686, 0.8745], ["Nb", 0.583, 0.7618, 0.7787], ["O", 0.7991, 0.1538, 0.8507], ["Nb", 0.843, 0.0553, 0.7174], ["O", 0.6266, 0.2329, 0.8152], ["O", 0.8284, 0.6956, 0.6508], ["O", 0.0131, 0.7231, 0.6938], ["O", 0.3956, 0.7537, 0.7453], ["O", 0.0189, 0.4541, 0.8501]]}, "structure_after_r2scan": {"lattice_angstrom": [[9.228, 5.328, 0.0], [-9.228, 5.328, 0.0], [0.0, 0.0, 44.671]], "sites_fractional": [["Si", 0.9978, 0.5029, 0.6137], ["Si", 0.1723, 0.84, 0.6128], ["Si", 0.002, 0.0014, 0.6141], ["Si", 0.1654, 0.3355, 0.6133], ["Si", 0.331, 0.6621, 0.6154], ["Si", 0.332, 0.1711, 0.6121], ["Si", 0.501, 0.5038, 0.6119], ["Si", 0.6639, 0.8307, 0.6154], ["Si", 0.5002, 0.0045, 0.6133], ["Si", 0.6611, 0.336, 0.6119], ["Si", 0.8307, 0.6708, 0.6134], ["Si", 0.8268, 0.1703, 0.6159], ["C", 0.1669, 0.6693, 0.6006], ["C", 0.3353, 0.0054, 0.5988], ["C", 0.1645, 0.168, 0.5992], ["C", 0.3325, 0.5002, 0.5989], ["C", 0.4977, 0.8346, 0.6013], ["C", 0.4967, 0.3357, 0.5982], ["C", 0.6664, 0.6688, 0.5983], ["C", 0.8328, 0.0028, 0.6021], ["C", 0.6644, 0.1695, 0.5989], ["C", 0.8313, 0.5029, 0.6], ["C", 0.0014, 0.8348, 0.5999], ["C", 0.9973, 0.3352, 0.6007], ["Si", 0.1669, 0.667, 0.5576], ["Si", 0.334, 0.001, 0.5568], ["Si", 0.1661, 0.1668, 0.557], ["Si", 0.3332, 0.5001, 0.5571], ["Si", 0.4995, 0.8333, 0.5581], ["Si", 0.499, 0.3335, 0.5565], ["Si", 0.6666, 0.6671, 0.5569], ["Si", 0.8332, 0.0007, 0.5584], ["Si", 0.6663, 0.1667, 0.557], ["Si", 0.833, 0.5006, 0.5573], ["Si", 0.0001, 0.8333, 0.5573], ["Si", 0.9991, 0.3333, 0.5578], ["C", 0.1667, 0.5, 0.5431], ["C", 0.3333, 0.8333, 0.5431], ["C", 0.1667, 1.0, 0.5431], ["C", 0.3333, 0.3333, 0.5431], ["C", 0.5, 0.6667, 0.5431], ["C", 0.5, 0.1667, 0.5431], ["C", 0.6667, 0.5, 0.5431], ["C", 0.8333, 0.8333, 0.5431], ["C", 0.6667, 1.0, 0.5431], ["C", 0.8333, 0.3333, 0.5431], ["C", 0.0, 0.6667, 0.5431], ["C", 0.0, 0.1667, 0.5431], ["Si", 0.1667, 0.5, 0.5007], ["Si", 0.3333, 0.8333, 0.5007], ["Si", 0.1667, 1.0, 0.5007], ["Si", 0.3333, 0.3333, 0.5007], ["Si", 0.5, 0.6667, 0.5007], ["Si", 0.5, 0.1667, 0.5007], ["Si", 0.6667, 0.5, 0.5007], ["Si", 0.8333, 0.8333, 0.5007], ["Si", 0.6667, 1.0, 0.5007], ["Si", 0.8333, 0.3333, 0.5007], ["Si", 0.0, 0.6667, 0.5007], ["Si", 0.0, 0.1667, 0.5007], ["C", 0.1667, 0.6667, 0.4866], ["C", 0.3333, 0.0, 0.4866], ["C", 0.1667, 0.1667, 0.4866], ["C", 0.3333, 0.5, 0.4866], ["C", 0.5, 0.8333, 0.4866], ["C", 0.5, 0.3333, 0.4866], ["C", 0.6667, 0.6667, 0.4866], ["C", 0.8333, 0.0, 0.4866], ["C", 0.6667, 0.1667, 0.4866], ["C", 0.8333, 0.5, 0.4866], ["C", 0.0, 0.8333, 0.4866], ["C", 0.0, 0.3333, 0.4866], ["Si", 0.1667, 0.6667, 0.4444], ["Si", 0.3333, 0.0, 0.4444], ["Si", 0.1667, 0.1667, 0.4444], ["Si", 0.3333, 0.5, 0.4444], ["Si", 0.5, 0.8333, 0.4444], ["Si", 0.5, 0.3333, 0.4444], ["Si", 0.6667, 0.6667, 0.4444], ["Si", 0.8333, 0.0, 0.4444], ["Si", 0.6667, 0.1667, 0.4444], ["Si", 0.8333, 0.5, 0.4444], ["Si", 0.0, 0.8333, 0.4444], ["Si", 0.0, 0.3333, 0.4444], ["C", 1.0, 0.5, 0.4304], ["C", 0.1667, 0.8333, 0.4304], ["C", 0.0, 0.0, 0.4304], ["C", 0.1667, 0.3333, 0.4304], ["C", 0.3333, 0.6667, 0.4304], ["C", 0.3333, 0.1667, 0.4304], ["C", 0.5, 0.5, 0.4304], ["C", 0.6667, 0.8333, 0.4304], ["C", 0.5, 1.0, 0.4304], ["C", 0.6667, 0.3333, 0.4304], ["C", 0.8333, 0.6667, 0.4304], ["C", 0.8333, 0.1667, 0.4304], ["Si", 1.0, 0.5, 0.388], ["Si", 0.1667, 0.8333, 0.388], ["Si", 0.0, 0.0, 0.388], ["Si", 0.1667, 0.3333, 0.388], ["Si", 0.3333, 0.6667, 0.388], ["Si", 0.3333, 0.1667, 0.388], ["Si", 0.5, 0.5, 0.388], ["Si", 0.6667, 0.8333, 0.388], ["Si", 0.5, 1.0, 0.388], ["Si", 0.6667, 0.3333, 0.388], ["Si", 0.8333, 0.6667, 0.388], ["Si", 0.8333, 0.1667, 0.388], ["C", 0.1667, 0.6667, 0.3739], ["C", 0.3333, 0.0, 0.3739], ["C", 0.1667, 0.1667, 0.3739], ["C", 0.3333, 0.5, 0.3739], ["C", 0.5, 0.8333, 0.3739], ["C", 0.5, 0.3333, 0.3739], ["C", 0.6667, 0.6667, 0.3739], ["C", 0.8333, 0.0, 0.3739], ["C", 0.6667, 0.1667, 0.3739], ["C", 0.8333, 0.5, 0.3739], ["C", 0.0, 0.8333, 0.3739], ["C", 0.0, 0.3333, 0.3739], ["H", 0.1667, 0.6667, 0.3499], ["H", 0.3333, 0.0, 0.3499], ["H", 0.1667, 0.1667, 0.3499], ["H", 0.3333, 0.5, 0.3499], ["H", 0.5, 0.8333, 0.3499], ["H", 0.5, 0.3333, 0.3499], ["H", 0.6667, 0.6667, 0.3499], ["H", 0.8333, 0.0, 0.3499], ["H", 0.6667, 0.1667, 0.3499], ["H", 0.8333, 0.5, 0.3499], ["H", 0.0, 0.8333, 0.3499], ["H", 0.0, 0.3333, 0.3499], ["Si", 0.0015, 0.4981, 0.002], ["Si", 0.1682, 0.8303, 0.0004], ["Si", 0.0049, 0.0003, 0.999], ["Si", 0.1672, 0.3322, 0.0002], ["Si", 0.3341, 0.663, 0.999], ["Si", 0.3321, 0.1606, 0.9996], ["Si", 0.498, 0.4929, 0.9994], ["Si", 0.6702, 0.8316, 0.9999], ["Si", 0.4974, 0.9941, 0.9994], ["Si", 0.6693, 0.333, 0.9993], ["Si", 0.835, 0.6655, 0.0018], ["Si", 0.8315, 0.1617, 0.9989], ["C", 0.1688, 0.6639, 0.0145], ["C", 0.3337, 0.9969, 0.0146], ["C", 0.1685, 0.167, 0.014], ["C", 0.3345, 0.4981, 0.0134], ["C", 0.5014, 0.8297, 0.0136], ["C", 0.501, 0.3292, 0.0132], ["C", 0.6651, 0.6621, 0.0134], ["C", 0.8365, 0.9989, 0.0136], ["C", 0.6657, 0.1642, 0.0126], ["C", 0.8337, 0.4976, 0.0148], ["C", 0.0019, 0.8328, 0.0139], ["C", 0.9987, 0.3292, 0.0134], ["Si", 0.1675, 0.6665, 0.0565], ["Si", 0.3334, 0.9995, 0.0563], ["Si", 0.1668, 0.1667, 0.0561], ["Si", 0.3337, 0.5, 0.0561], ["Si", 0.5, 0.8325, 0.056], ["Si", 0.5001, 0.3323, 0.0559], ["Si", 0.6658, 0.6657, 0.0561], ["Si", 0.8342, 0.0001, 0.056], ["Si", 0.666, 0.1661, 0.0557], ["Si", 0.833, 0.4993, 0.0568], ["Si", 0.0007, 0.8337, 0.0563], ["Si", 0.9995, 0.3319, 0.0562], ["C", 0.1667, 0.5, 0.0703], ["C", 0.3333, 0.8333, 0.0703], ["C", 0.1667, 1.0, 0.0703], ["C", 0.3333, 0.3333, 0.0703], ["C", 0.5, 0.6667, 0.0703], ["C", 0.5, 0.1667, 0.0703], ["C", 0.6667, 0.5, 0.0703], ["C", 0.8333, 0.8333, 0.0703], ["C", 0.6667, 1.0, 0.0703], ["C", 0.8333, 0.3333, 0.0703], ["C", 0.0, 0.6667, 0.0703], ["C", 0.0, 0.1667, 0.0703], ["Si", 0.1667, 0.5, 0.1127], ["Si", 0.3333, 0.8333, 0.1127], ["Si", 0.1667, 1.0, 0.1127], ["Si", 0.3333, 0.3333, 0.1127], ["Si", 0.5, 0.6667, 0.1127], ["Si", 0.5, 0.1667, 0.1127], ["Si", 0.6667, 0.5, 0.1127], ["Si", 0.8333, 0.8333, 0.1127], ["Si", 0.6667, 1.0, 0.1127], ["Si", 0.8333, 0.3333, 0.1127], ["Si", 0.0, 0.6667, 0.1127], ["Si", 0.0, 0.1667, 0.1127], ["C", 0.1667, 0.6667, 0.1268], ["C", 0.3333, 0.0, 0.1268], ["C", 0.1667, 0.1667, 0.1268], ["C", 0.3333, 0.5, 0.1268], ["C", 0.5, 0.8333, 0.1268], ["C", 0.5, 0.3333, 0.1268], ["C", 0.6667, 0.6667, 0.1268], ["C", 0.8333, 0.0, 0.1268], ["C", 0.6667, 0.1667, 0.1268], ["C", 0.8333, 0.5, 0.1268], ["C", 0.0, 0.8333, 0.1268], ["C", 0.0, 0.3333, 0.1268], ["Si", 0.1667, 0.6667, 0.1691], ["Si", 0.3333, 0.0, 0.1691], ["Si", 0.1667, 0.1667, 0.1691], ["Si", 0.3333, 0.5, 0.1691], ["Si", 0.5, 0.8333, 0.1691], ["Si", 0.5, 0.3333, 0.1691], ["Si", 0.6667, 0.6667, 0.1691], ["Si", 0.8333, 0.0, 0.1691], ["Si", 0.6667, 0.1667, 0.1691], ["Si", 0.8333, 0.5, 0.1691], ["Si", 0.0, 0.8333, 0.1691], ["Si", 0.0, 0.3333, 0.1691], ["C", 1.0, 0.5, 0.1831], ["C", 0.1667, 0.8333, 0.1831], ["C", 0.0, 0.0, 0.1831], ["C", 0.1667, 0.3333, 0.1831], ["C", 0.3333, 0.6667, 0.1831], ["C", 0.3333, 0.1667, 0.1831], ["C", 0.5, 0.5, 0.1831], ["C", 0.6667, 0.8333, 0.1831], ["C", 0.5, 1.0, 0.1831], ["C", 0.6667, 0.3333, 0.1831], ["C", 0.8333, 0.6667, 0.1831], ["C", 0.8333, 0.1667, 0.1831], ["Si", 1.0, 0.5, 0.2255], ["Si", 0.1667, 0.8333, 0.2255], ["Si", 0.0, 0.0, 0.2255], ["Si", 0.1667, 0.3333, 0.2255], ["Si", 0.3333, 0.6667, 0.2255], ["Si", 0.3333, 0.1667, 0.2255], ["Si", 0.5, 0.5, 0.2255], ["Si", 0.6667, 0.8333, 0.2255], ["Si", 0.5, 1.0, 0.2255], ["Si", 0.6667, 0.3333, 0.2255], ["Si", 0.8333, 0.6667, 0.2255], ["Si", 0.8333, 0.1667, 0.2255], ["C", 0.1667, 0.6667, 0.2396], ["C", 0.3333, 0.0, 0.2396], ["C", 0.1667, 0.1667, 0.2396], ["C", 0.3333, 0.5, 0.2396], ["C", 0.5, 0.8333, 0.2396], ["C", 0.5, 0.3333, 0.2396], ["C", 0.6667, 0.6667, 0.2396], ["C", 0.8333, 0.0, 0.2396], ["C", 0.6667, 0.1667, 0.2396], ["C", 0.8333, 0.5, 0.2396], ["C", 0.0, 0.8333, 0.2396], ["C", 0.0, 0.3333, 0.2396], ["H", 0.1667, 0.6667, 0.2635], ["H", 0.3333, 0.0, 0.2635], ["H", 0.1667, 0.1667, 0.2635], ["H", 0.3333, 0.5, 0.2635], ["H", 0.5, 0.8333, 0.2635], ["H", 0.5, 0.3333, 0.2635], ["H", 0.6667, 0.6667, 0.2635], ["H", 0.8333, 0.0, 0.2635], ["H", 0.6667, 0.1667, 0.2635], ["H", 0.8333, 0.5, 0.2635], ["H", 0.0, 0.8333, 0.2635], ["H", 0.0, 0.3333, 0.2635], ["O", 0.2285, 0.3443, 0.8311], ["O", 0.9912, 0.5078, 0.6508], ["Al", 0.1425, 0.9066, 0.8049], ["O", 0.0486, 0.6995, 0.9128], ["O", 0.4809, 0.0539, 0.76], ["Nb", 0.1582, 0.8139, 0.8784], ["Al", 0.9446, 0.3113, 0.7664], ["O", 0.8936, 0.0138, 0.9117], ["O", 0.4348, 0.5325, 0.7704], ["O", 0.2613, 0.2494, 0.9155], ["Al", 0.6754, 0.2537, 0.9274], ["O", 0.7874, 0.85, 0.8098], ["O", 0.2766, 0.6056, 0.8107], ["O", 0.9366, 0.1955, 0.7967], ["Al", 0.5386, 0.7903, 0.72], ["Nb", 0.8071, 0.6895, 0.8326], ["Al", 0.0864, 0.18, 0.7786], ["Al", 0.6533, 0.6696, 0.6751], ["O", 0.8192, 0.151, 0.9621], ["O", 0.3313, 0.1789, 0.6502], ["O", 0.17, 0.3291, 0.6499], ["O", 0.2084, 0.0013, 0.9054], ["O", 0.9883, 0.0359, 0.7507], ["O", 0.3208, 0.1474, 0.9635], ["O", 0.1571, 0.5171, 0.7003], ["O", 0.5834, 0.8348, 0.9068], ["Al", 0.327, 0.8225, 0.9468], ["O", 0.1549, 0.6547, 0.7643], ["Nb", 0.7476, 0.9868, 0.933], ["O", 0.6925, 0.5962, 0.7958], ["O", 0.2536, 0.2232, 0.7532], ["O", 0.0029, 0.1448, 0.6948], ["Nb", 0.9973, 0.5352, 0.692], ["O", 0.8871, 0.5445, 0.7387], ["Al", 0.2664, 0.5657, 0.7704], ["O", 0.0309, 0.0001, 0.651], ["O", 0.9391, 0.6613, 0.8623], ["O", 0.6847, 0.3513, 0.9615], ["O", 0.6558, 0.8044, 0.6505], ["O", 0.1476, 0.0856, 0.8051], ["O", 0.6839, 0.8107, 0.7462], ["Al", 0.4258, 0.3636, 0.7628], ["O", 0.651, 0.9653, 0.7061], ["Nb", 0.9116, 0.5721, 0.9384], ["Al", 0.3769, 0.7953, 0.8258], ["Al", 0.2978, 0.2289, 0.8245], ["O", 0.3288, 0.6647, 0.9615], ["O", 0.4211, 0.6044, 0.8596], ["O", 0.0226, 0.0082, 0.9627], ["O", 0.6376, 0.5039, 0.6966], ["O", 0.1461, 0.9158, 0.8461], ["Nb", 0.3399, 0.0062, 0.6787], ["O", 0.6377, 0.331, 0.6483], ["O", 0.7948, 0.3587, 0.6975], ["Nb", 0.3209, 0.8718, 0.7555], ["Nb", 0.8471, 0.2638, 0.8285], ["O", 0.9782, 0.7285, 0.8011], ["O", 0.7988, 0.18, 0.6515], ["O", 0.8387, 0.4028, 0.9115], ["O", 0.8269, 0.8366, 0.6972], ["Al", 0.1671, 0.1865, 0.6736], ["O", 0.2329, 0.7164, 0.8557], ["O", 0.4824, 0.9733, 0.963], ["O", 0.1866, 0.0421, 0.6985], ["O", 0.7147, 0.777, 0.8606], ["Al", 0.971, 0.5964, 0.7742], ["Nb", 0.2289, 0.4998, 0.8493], ["Al", 0.5785, 0.4587, 0.9309], ["Al", 0.369, 0.1647, 0.8929], ["O", 0.3179, 0.6319, 0.6507], ["O", 0.4846, 0.4747, 0.9623], ["O", 0.4993, 0.0279, 0.6511], ["O", 0.5032, 0.1911, 0.6925], ["O", 0.5826, 0.3495, 0.7511], ["O", 0.4868, 0.6446, 0.6967], ["O", 0.4567, 0.0702, 0.8746], ["Al", 0.1519, 0.0505, 0.737], ["O", 0.8922, 0.4128, 0.7896], ["O", 0.4352, 0.2769, 0.7971], ["O", 0.521, 0.8889, 0.8532], ["O", 0.6771, 0.523, 0.8514], ["O", 0.8396, 0.6588, 0.965], ["O", 0.1337, 0.3791, 0.7654], ["Al", 0.7151, 0.4375, 0.7221], ["O", 0.9984, 0.5029, 0.965], ["O", 0.8456, 0.1844, 0.7396], ["O", 0.532, 0.2857, 0.9137], ["O", 0.3053, 0.8846, 0.8026], ["Al", 0.683, 0.9002, 0.8366], ["O", 0.5134, 0.5038, 0.6489], ["Al", 0.4919, 0.3545, 0.6739], ["O", 0.1719, 0.3478, 0.9629], ["Al", 0.5643, 0.6868, 0.8856], ["O", 0.328, 0.8919, 0.7115], ["O", 0.1683, 0.9211, 0.7595], ["O", 0.7446, 0.566, 0.912], ["Al", 0.3095, 0.5076, 0.6787], ["O", 0.5419, 0.8137, 0.8049], ["O", 0.7362, 0.3253, 0.8585], ["Al", 0.1724, 0.0733, 0.9391], ["Nb", 0.2868, 0.4295, 0.9282], ["O", 0.6529, 0.0925, 0.9128], ["O", 0.484, 0.5327, 0.9099], ["O", 0.3273, 0.347, 0.6911], ["Al", 0.6741, 0.2136, 0.6711], ["O", 0.2024, 0.872, 0.6497], ["O", 0.2008, 0.468, 0.8973], ["O", 0.6896, 0.8398, 0.9636], ["O", 0.4017, 0.2432, 0.8555], ["Al", 0.5527, 0.2096, 0.848], ["Al", 0.5497, 0.2164, 0.7801], ["Al", 0.5085, 0.9459, 0.8904], ["O", 0.1771, 0.8238, 0.9639], ["Al", 0.9595, 0.8318, 0.6742], ["O", 0.3327, 0.8397, 0.9077], ["Al", 0.7917, 0.492, 0.8789], ["Nb", 0.6209, 0.7183, 0.7821], ["O", 0.7915, 0.0882, 0.8452], ["Nb", 0.8479, 0.0296, 0.7178], ["O", 0.6232, 0.1888, 0.8129], ["O", 0.8288, 0.689, 0.6502], ["O", 0.0243, 0.7205, 0.6919], ["O", 0.4054, 0.7421, 0.7497], ["O", 0.0112, 0.3992, 0.848]]}, "definitions": "The barrier for holes is the channel's valence edge less the insulator's, and that for electrons is the insulator's conduction edge less the channel's. By our own rule, the glass's valence edge passes over one filled level for every 20 anions, which in oxides usually puts it 0.2 to 0.7 eV under the highest, and with nitrogen can put it further. Its conduction edge passes over up to as many empty levels that are spread over fewer than ten atoms.", "run_times": ["r²SCAN and HSE06 on the channel's crystal (8 atoms): 8 s on 16 vCPUs (Intel Xeon).", "melt, quench and vibrations of the glass with PET-MAD, 6 runs (112 atoms): 2,189 to 4,916 s each on 4 vCPUs (AMD EPYC).", "r²SCAN relaxation of the glass in the DFT code, 6 runs (112 atoms): 214 to 673 s each on 16 vCPUs (AMD EPYC, Intel Xeon).", "levels of the glass in the DFT code, once with HSE06 and twice with dielectric-dependent PBE0, 6 runs (112 atoms): 176 to 560 s each on 16 vCPUs (AMD EPYC, Intel Xeon).", "melt and quench of the insulator on the channel with PET-MAD, 10 runs (292 atoms): 1,236 to 1,705 s each on 16 vCPUs (AMD EPYC, Intel Xeon).", "r²SCAN relaxation of the stack in the DFT code, 10 runs (388 atoms): 157 to 416 s each on 16 vCPUs (AMD EPYC, Intel Xeon)."]}